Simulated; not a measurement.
{"title": "Selective deposition: binding and first reactions of CF₃C₂H₄SH [3,3,3-trifluoropropanethiol] on bare Cu(111)", "notation": "A star marks what is bound to the surface.", "series": [{"series": "Selective deposition: CF₃C₂H₄SH [3,3,3-trifluoropropanethiol] on each surface", "what_changes": "the surface"}, {"series": "Selective deposition: each inhibitor on bare Cu(111)", "what_changes": "the inhibitor"}], "method": {"slab": "The slab was cut from the bulk crystal, with 4 atomic layers. The lowest 2 are held at the bulk's places. For this record DFT relaxed all but the 32 held atoms of the slab's 64 (Cu₆₄), in a periodic cell of 10.07 by 10.07 Å at 120° (0.88 nm²) that is 25 Å high.", "dft": "Plane-wave PAW DFT, with a cutoff of 570 eV (around which the plane waves fade out), a 4×4 mesh of k-points shifted from Γ by 0.5 and 0.5 of a step, Gaussian smearing of 0.2 eV and a dipole correction. Each gas is one molecule in a box, at the same cutoff. Structures were converged on r²SCAN+rVV10's own forces, to 0.03 eV/Å unless a doubt says otherwise, by our optimiser, in which a learned potential only chooses the next point. Each energy is then a single point with a search for lower electronic states, magnetic ones included. The values in optB88-vdW, rev-vdW-DF2 and RPBE are such single points on r²SCAN+rVV10's structures, and not those methods' own minima or saddles. RPBE has no dispersion term, so can put a state that dispersion binds, as it does a large adsorbed molecule, far too high.", "search_for_poses": "Poses of the whole molecule were proposed by the learned potential PET-MAD-S 1.6.0 and another learned potential, from 240 starts and by brief heating. DFT relaxed 6 of the lowest. The bound state is the lowest that stayed whole, of those and of the reactions' own starts, and a lower one may exist.", "search_for_reactions": "The sorts of reaction were chosen by rule, from the molecule's groups and the face's sites. Each was searched with the potential PET-MAD (PET-MAD-S 1.6, learned from r²SCAN without spin), with D3(BJ) added, from many docked starts at a few sites of each kind and from the lowest poses, by climbing from half-made bonds and by driving them. DFT followed the likeliest paths of the likeliest sorts, going by their tops and by how firmly their products are held. A product is its own path's, and a lower one may lie at another site. A saddle has a negative curvature in DFT, and was followed down on both sides. No barrier was searched for between the gas, the bound state and a path's own start. A lower path, or another reaction altogether, may exist.", "warnings": "The optimiser's points go through the program's interface for dynamics, which can warn of a trajectory's energy whenever the search jumps to an unrelated structure. A real change of electronic state at a given structure shows against its single point, and is then listed as a doubt.", "states": "All of these are r²SCAN+rVV10's, unless a key names another method. An atom's number is its place in the cell, and a bonded neighbour is any atom within about 1.3 times the sum of the covalent radii, which at a saddle can be a mere contact. Energies count from the surface before the step, with any arriving gas far away. An imaginary wavenumber is from DFT's curvature along a direction that the optimiser's model gave, so its size is a lower limit. Where a molecule has no bound empty level, its LUMO is a state of its box. A d band's centre is taken from 10 eV below the Fermi level to 5 eV above. The dipole is the whole cell's, and is positive where its positive end is on top. Lists of vibrations hold the other atoms still, and so can give a smaller imaginary one. Positions are those of the molecule and the atoms that hold it, with the vacuum along +z."}, "known_errors": ["This method's transition states missed our check against measurements: r²SCAN+rVV10 put 18 of 19, mostly of small molecules on silicon and metals, lower against the gas than experiments do, and was off by 0.38 eV on average (76% of their mean size, or 3.7 decades in a rate at 250 °C), and rev-vdW-DF2 by 0.30 eV (59%). A second check judged r²SCAN+rVV10's mean errors by pass marks that we fixed beforehand. Its measurements are mostly of small molecules, and its desorptions mostly of weakly bound ones, near 200 K. The 55 free-energy barriers to desorption from metals were 22% off, mostly too high, which passes, but is no better than guessing one value for all (rev-vdW-DF2 was 30% off, mostly too low, and misses). Without Au and Ag r²SCAN+rVV10's error is 32%, which would miss. The 31 on bare oxides and graphite were 18% off, which passes (rev-vdW-DF2 was 29% off, and misses). The 20 prefactors of desorption were 1.5 decades off, mostly too high, which only just passes, but is no better than guessing one value for all. The 16 free-energy barriers to a first reaction on metals were 26% off, mostly too low, which misses (rev-vdW-DF2 was 26% off, mostly too low, and misses). The 14 free-energy barriers to a layer's decomposition on metals were 51% off, mostly too high, which misses, and is no better than guessing one value for all (rev-vdW-DF2 was 50% off, and misses). The worst was four times too high, in a perfect layer that left its fragments no free site, and 3 more layers gave no value. The 10 chances that a precursor reacts at a collision were 4.2 decades off, too high in 8, which misses, and is no better than guessing one value for all (rev-vdW-DF2 was 4.0 decades off, too high in 8, and misses). About half of those references are our estimates from the dose that saturates a face, whereas the calculation is for its best site. The 12 chances that H₂ or CH₄ reacts at a collision with a metal were 1.6 decades off, too high in 12, which passes (rev-vdW-DF2 was 1.0 decades off, too high in 10, and passes). The 43 full layers' densities were 27% off, which misses. On metals the outcome was right for 42 of 43 molecules that react on heating, and 18 of 27 that leave whole, which misses. Another 5 of its slowest cases hadn't ended. No rate was checked for a precursor of Mo, Ru or Hf, on a native oxide, or for any precursor on a layer.", "In r²SCAN+rVV10, 39 bound states moved by 0.02 eV on average (1% of the binding), and by 0.2 eV at most. The tops of 34 fastest reactions moved by 0.11 eV (11% of the barrier): four were lower by 0.1 to 0.5 eV, and three were higher, the worst by 0.8 and 1.2 eV. Once a slower reaction's top fell by 0.5 eV, which made it the fastest. Both searches share their potentials and their rules for sites, so they can miss the same path.", "Outside the rates, energies are electronic ones, extrapolated to no smearing, with no zero-point, thermal or entropy terms and no spin–orbit coupling. They hold for this slab and coverage, and the slab's size wasn't varied for this case.", "The face is one ideal slab, without steps, defects or impurities other than any that its description names, and it carries one such molecule in each cell.", "These are calculated steps on ideal slabs, and no forecast of whether or where a film grows, even where the methods agree. A rule that we built on such steps called 22 of 50 published cases of selective deposition rightly (44%), where always saying “no selectivity” gets 25."], "binding": {"value": {"quantity": "adsorption energy, which is negative where it binds. With its sign turned it's the barrier to desorption, if none lies in the way of adsorption", "eV": {"r²SCAN+rVV10": -0.97, "optB88-vdW": -0.83, "rev-vdW-DF2": -0.74, "RPBE": 0.2}, "agreement": "The slab's 3 methods with dispersion agree on the sign, and span 0.23 eV, or 24% of r²SCAN+rVV10's value. RPBE, without dispersion, has the opposite sign to r²SCAN+rVV10."}, "relaxed_poses_above_the_lowest_in_r²SCAN+rVV10_eV": "0.00, 0.00, 0.00, 0.00, 0.01, 0.02. These are the relaxations' own energies, before any search for a lower magnetic state.", "held_by": "1 bond between its S and the face's Cu", "shortest_distances_Å": {"its S to the face's Cu": 2.34}, "states": {"the surface alone": {"bonded_neighbours_Å": {"Cu56": "9 Cu at 2.50 to 2.52", "Cu57": "9 Cu at 2.50 to 2.52"}, "bader_charges_e": {"Cu56": -0.03, "Cu57": -0.03}, "work_function_eV": 4.93, "d_band_centres_from_the_fermi_level_eV": {"Cu56": -2.64, "Cu57": -2.64}, "dipole_e_Å": 0.0}, "the free molecule": {"bonded_neighbours_Å": {"S71": "H76 1.34, C70 1.82", "H73": "C69 1.09"}, "bader_charges_e": {"S71": 0.03, "H73": 0.04}, "homo_lumo_gap_eV": {"r²SCAN+rVV10": 5.52}}, "the bound molecule": {"bonded_neighbours_Å": {"Cu56": "S71 2.34, 9 Cu at 2.54 to 2.59", "Cu57": "9 Cu at 2.47 to 2.54", "S71": "H76 1.35, C70 1.84, Cu56 2.34", "H73": "C69 1.10"}, "bader_charges_e": {"Cu56": 0.09, "Cu57": -0.05, "S71": 0.02, "H73": 0.04, "sum over the atoms from the gas": 0.04}, "work_function_eV": 4.24, "dipole_e_Å": 0.34}}, "vibrations": {"method": "r²SCAN+rVV10, harmonic, with imaginary wavenumbers written as negative", "moving_atoms": "C3H5F3S", "zero_point_energy_less_the_reactants_eV": 0.01, "wavenumbers_per_cm": [3107, 3083, 3012, 2948, 2614, 1460, 1443, 1377, 1318, 1269, 1232, 1212, 1133, 1078, 1073, 953, 879, 818, 762, 732, 627, 545, 532, 437, 380, 359, 248, 175, 152, 146, 105, 45, 39, 33, 26, 11]}, "positions_Å": "Cu56 -1.27 12.36 12.28; Cu57 0.00 14.56 12.11; F65 -1.14 15.90 17.31; C66 -0.62 15.94 16.07; F67 -1.48 16.66 15.31; F68 0.53 16.64 16.13; C69 -0.38 14.56 15.51; C70 -1.68 13.78 15.39; S71 -1.31 12.16 14.61; H72 0.33 14.06 16.16; H73 0.09 14.70 14.53; H74 -2.40 14.31 14.76; H75 -2.11 13.58 16.37; H76 -2.54 11.63 14.78"}, "reactions": [{"sort": "scission of its S–H bond", "equation": "CF₃C₂H₄SH → C₃H₄F₃S* + H*, by S–H scission", "reacting_bonds": {"where_the_path's_search_began": "with the molecule's H brought to a Cu atom bonded to nine Cu, and its S to a Cu atom bonded to nine Cu", "bonds_to_break": ["S71–H76"], "pairs_that_the_search_drew_together": ["H76–Cu52", "S71–Cu56"]}, "outcome": "One saddle was found on the path. The product has a lower form, which a learned potential found and DFT relaxed, and the way to it wasn't calculated. The reaction energy is that form's.", "values": [{"quantity": "barrier, from the bound molecule to the highest saddle", "eV": {"r²SCAN+rVV10": 0.39, "optB88-vdW": 0.52, "rev-vdW-DF2": 0.44, "RPBE": 0.55}, "agreement": "The slab's 3 methods with dispersion span 0.13 eV, or 33% of r²SCAN+rVV10's value."}, {"quantity": "energy of the highest saddle, from the reactants apart", "eV": {"r²SCAN+rVV10": -0.59, "optB88-vdW": -0.31, "rev-vdW-DF2": -0.3, "RPBE": 0.75}, "agreement": "The slab's 3 methods with dispersion agree on the sign, and span 0.29 eV, or 49% of r²SCAN+rVV10's value. RPBE, without dispersion, has the opposite sign to r²SCAN+rVV10."}, {"quantity": "reaction energy with all the products on the surface, from the reactants apart", "eV": {"r²SCAN+rVV10": -1.78, "optB88-vdW": -1.33, "rev-vdW-DF2": -1.31, "RPBE": -0.22}, "agreement": "The slab's 3 methods with dispersion agree on the sign, and span 0.47 eV, or 26% of r²SCAN+rVV10's value. RPBE, without dispersion, has the same sign as r²SCAN+rVV10."}], "states": [{"state": "the path's start", "is": "a minimum", "energy_eV": -0.96, "lengths_Å": {"S71–H76": 1.35, "H76–Cu52": 2.84, "S71–Cu56": 2.34}, "bonded_neighbours_Å": {"Cu52": "9 Cu at 2.48 to 2.55", "Cu56": "S71 2.34, 9 Cu at 2.54 to 2.59", "S71": "H76 1.35, C70 1.84, Cu56 2.34", "H76": "S71 1.35"}, "bader_charges_e": {"Cu52": -0.04, "Cu56": 0.09, "S71": 0.01, "H76": 0.01, "sum over the atoms from the gas": 0.04}, "work_function_eV": 4.28, "dipole_e_Å": 0.32}, {"state": "the saddle", "is": "a saddle", "energy_eV": -0.59, "lengths_Å": {"S71–H76": 1.67, "H76–Cu52": 1.79, "S71–Cu56": 2.31}, "imaginary_wavenumber_per_cm": 911, "bonded_neighbours_Å": {"Cu52": "H76 1.79, 9 Cu at 2.48 to 2.61, S71 2.61", "Cu56": "S71 2.31, 9 Cu at 2.50 to 2.61", "S71": "H76 1.67, C70 1.85, Cu56 2.31, Cu52 2.61", "H76": "S71 1.67, Cu52 1.79"}, "bader_charges_e": {"Cu52": 0.07, "Cu56": 0.1, "S71": -0.23, "H76": -0.04, "sum over the atoms from the gas": -0.26}, "work_function_eV": 4.61, "dipole_e_Å": 0.16}, {"state": "the path's end", "is": "a minimum", "energy_eV": -1.59, "lengths_Å": {"S71–H76": 2.94, "H76–Cu52": 1.78, "S71–Cu56": 2.25}, "bonded_neighbours_Å": {"Cu52": "H76 1.78, S71 2.33, 9 Cu at 2.53 to 2.67", "Cu56": "S71 2.25, 9 Cu at 2.48 to 2.62", "S71": "C70 1.85, Cu56 2.25, Cu52 2.33, Cu51 2.44", "H76": "Cu49 1.64, Cu53 1.74, Cu52 1.78"}, "bader_charges_e": {"Cu52": 0.22, "Cu56": 0.11, "S71": -0.43, "H76": -0.3, "sum over the atoms from the gas": -0.7}, "work_function_eV": 4.86, "dipole_e_Å": 0.04, "other_bonds_since_the_reactants": "Cu49–H76, Cu51–S71, Cu52–S71 and Cu53–H76 formed"}, {"state": "the settled product", "bonded_neighbours_Å": {"Cu52": "H76 1.73, 9 Cu at 2.48 to 2.56", "Cu56": "9 Cu at 2.46 to 2.56", "S71": "C70 1.85, Cu55 2.25, Cu51 2.26", "H76": "Cu52 1.73, Cu49 1.73, Cu53 1.73"}, "bader_charges_e": {"Cu52": 0.08, "Cu56": 0.04, "S71": -0.39, "H76": -0.3}, "work_function_eV": 4.83, "dipole_e_Å": 0.06}], "vibrations_at_its_top": {"method": "r²SCAN+rVV10, harmonic, with imaginary wavenumbers written as negative", "moving_atoms": "C3H5F3S", "zero_point_energy_less_the_reactants_eV": -0.13, "wavenumbers_per_cm": [3101, 3083, 3000, 2956, 1455, 1441, 1367, 1312, 1261, 1229, 1212, 1129, 1073, 1066, 1012, 945, 841, 751, 711, 620, 596, 544, 532, 384, 360, 271, 201, 159, 152, 109, 83, 37, 32, 23, 14, -911]}, "positions_Å": {"the saddle": "Cu52 1.19 3.63 12.14; Cu56 3.80 3.64 12.26; F65 4.63 6.87 17.34; C66 5.19 6.71 16.12; F67 4.88 7.82 15.40; F68 6.52 6.71 16.29; C69 4.72 5.45 15.44; C70 3.22 5.47 15.21; S71 2.69 3.98 14.25; H72 5.02 4.61 16.06; H73 5.26 5.39 14.49; H74 2.92 6.36 14.65; H75 2.66 5.43 16.15; H76 1.51 4.82 13.43", "the settled product": "Cu49 -0.01 5.82 12.18; Cu51 2.46 1.48 12.23; Cu52 1.23 3.67 12.17; Cu53 2.51 5.82 12.18; Cu55 5.08 1.48 12.22; Cu56 3.78 3.66 12.09; F65 4.67 4.67 17.26; C66 5.41 4.60 16.14; F67 5.01 5.61 15.33; F68 6.69 4.87 16.48; C69 5.30 3.26 15.46; C70 3.87 2.95 15.06; S71 3.79 1.39 14.06; H72 5.70 2.50 16.14; H73 5.95 3.30 14.58; H74 3.44 3.77 14.48; H75 3.24 2.77 15.93; H76 1.25 5.10 13.13"}}, {"sort": "scission of one of its C–H bonds", "equation": "CF₃C₂H₄SH → C₃H₄F₃S* + H*, by C–H scission", "reacting_bonds": {"where_the_path's_search_began": "at a C bonded to two C and two H, over one Cu atom", "bonds_to_break": ["C69–H72"], "pairs_that_the_search_drew_together": ["H72–Cu60", "C69–Cu60"]}, "outcome": "One saddle was found on the path. The product has a lower form, which a learned potential found and DFT relaxed, and the way to it wasn't calculated. The reaction energy is that form's.", "values": [{"quantity": "barrier, from the bound molecule to the highest saddle", "eV": {"r²SCAN+rVV10": 1.37, "optB88-vdW": 1.58, "rev-vdW-DF2": 1.49, "RPBE": 1.9}, "agreement": "The slab's 3 methods with dispersion span 0.21 eV, or 15% of r²SCAN+rVV10's value."}, {"quantity": "energy of the highest saddle, from the reactants apart", "eV": {"r²SCAN+rVV10": 0.4, "optB88-vdW": 0.75, "rev-vdW-DF2": 0.75, "RPBE": 2.11}, "agreement": "The slab's 3 methods with dispersion agree on the sign, and span 0.35 eV, or 88% of r²SCAN+rVV10's value. RPBE, without dispersion, has the same sign as r²SCAN+rVV10."}, {"quantity": "reaction energy with all the products on the surface, from the reactants apart", "eV": {"r²SCAN+rVV10": -0.48, "optB88-vdW": -0.04, "rev-vdW-DF2": 0.0, "RPBE": 1.4}, "agreement": "The slab's 3 methods with dispersion span 0.48 eV, or 100% of r²SCAN+rVV10's value. RPBE, without dispersion, has the opposite sign to r²SCAN+rVV10."}], "states": [{"state": "the saddle", "is": "a saddle", "energy_eV": 0.4, "lengths_Å": {"C69–H72": 1.69, "H72–Cu60": 1.61, "C69–Cu60": 2.26}, "imaginary_wavenumber_per_cm": 1035, "bonded_neighbours_Å": {"Cu60": "H72 1.61, C69 2.26, 9 Cu at 2.52 to 2.61", "C69": "H73 1.09, C66 1.50, C70 1.51, Cu60 2.26", "H72": "Cu60 1.61"}, "bader_charges_e": {"Cu60": 0.16, "C69": -0.11, "H72": -0.1, "sum over the atoms from the gas": -0.31}, "work_function_eV": 4.28, "dipole_e_Å": 0.32, "other_bonds_since_the_reactants": "Cu64–S71 formed"}, {"state": "the settled product", "bonded_neighbours_Å": {"Cu60": "9 Cu at 2.45 to 2.57", "C69": "H73 1.10, C66 1.50, C70 1.53, Cu59 2.04", "H72": "Cu58 1.73, Cu62 1.73, Cu57 1.74"}, "bader_charges_e": {"Cu60": -0.03, "C69": -0.13, "H72": -0.31}, "work_function_eV": 4.46, "dipole_e_Å": 0.24}]}], "other_sorts_that_were_searched": [{"sort": "scission of its C–S bond", "equation": "CF₃C₂H₄SH → SH* + C₃H₄F₃*", "outcome": "The potential ranked it behind those above, so DFT didn't follow it."}], "rates": {"about": "Rates are by transition-state theory, from each named method's energies on r²SCAN+rVV10's structures, with a value for each temperature. The spread is the range of the methods' logarithms. rev-vdW-DF2 and optB88-vdW are close kin, so their agreement shows little. Gases are ideal, with their translation, rigid rotation, symmetry number and spin. Calculated vibrations are r²SCAN+rVV10's harmonic ones, of the whole molecule and of the surface's light atoms that it engages. A small imaginary one counts as real, and any under 50 cm⁻¹ is raised to that. Estimated vibrations come from a rule of ours, which turns a gas's rigid motions into soft vibrations and is fitted to calculated ones, so their prefactors are only typical ones. On 919 calculated states, most of them outside that fit, it misses the free energy's thermal part by 12% on average (about 13-fold in a rate at 280 °C), and by far more with bulky ligands, so it's shifted to match a like calculated state where there is one. Every site is taken to cover 0.2 nm², to match the calculated one, to ignore its neighbours and to trap each molecule that strikes it while it's empty. Desorption follows from that by detailed balance. “At once” marks a constant over kT/h, about 10¹³ s⁻¹, where this theory fails and no spread is given. A reaction's rate is how fast an unreacted site is converted for good, if that were its only reaction. A product can fall back until its by-product leaves, or until a further step uses it up, which is assumed to take a second. Only the time that a site spends unreacted is counted, so a rate can exceed that step's. An H atom that splits off an arriving molecule on a metal is assumed not to return. The rate includes the wait for a molecule, so it can't exceed the collisions, and methods that all reach that limit may still differ on the barrier. Tunnelling, other conformers and a weakly bound molecule's free gliding are left out, so the spread isn't the whole error. These are single steps on an ideal face, and not rates of growth.", "celsius": [150, 250, 350, 450], "gas_pressure_Pa": 10, "log10_collisions_with_a_site_per_second": [4.4, 4.3, 4.3, 4.2], "the_whole_molecule": {"vibrations": "calculated", "entropy_of_adsorption_J_per_mol_K_at_250_C_and_1_bar": -180, "desorption": {"log10_prefactor_per_second_at_250_C": 17.5, "arrhenius_activation_energy_eV_at_250_C": {"r²SCAN+rVV10": 0.88, "rev-vdW-DF2": 0.65, "optB88-vdW": 0.74}, "log10_rate_constant_per_second": {"r²SCAN+rVV10": [7.0, 9.0, 10.4, 11.3], "rev-vdW-DF2": [9.7, 11.2, 12.2, 12.9], "optB88-vdW": [8.7, 10.4, 11.5, 12.3], "spread": [2.7, 2.2, 1.8, 1.6]}}, "log10_share_of_sites_taken_if_it_did_not_react": {"r²SCAN+rVV10": [-2.6, -4.7, -6.1, -7.1], "rev-vdW-DF2": [-5.4, -6.9, -7.9, -8.7], "optB88-vdW": [-4.3, -6.1, -7.2, -8.1], "spread": [2.8, 2.2, 1.8, 1.6]}}, "reactions": [{"equation": "CF₃C₂H₄SH → C₃H₄F₃S* + H*, by S–H scission", "note": "By r²SCAN+rVV10 at 250 °C its H could return within a second, so its rate holds only if that H is carried off.", "vibrations": "calculated", "over_its_transition_state_from_the_bound_molecule": {"log10_prefactor_per_second_at_250_C": 13.0, "arrhenius_activation_energy_eV_at_250_C": {"r²SCAN+rVV10": 0.28, "rev-vdW-DF2": 0.33, "optB88-vdW": 0.41}, "log10_rate_constant_per_second": {"r²SCAN+rVV10": [9.7, 10.3, 10.7, 11.1], "rev-vdW-DF2": [9.0, 9.7, 10.3, 10.7], "optB88-vdW": [8.0, 9.0, 9.6, 10.1], "spread": [1.7, 1.3, 1.1, 1.0]}}, "log10_reverse_rate_constant_per_second": {"r²SCAN+rVV10": [-0.1, 2.5, 4.3, 5.6], "rev-vdW-DF2": [2.0, 4.3, 5.8, 6.9], "optB88-vdW": [1.9, 4.1, 5.7, 6.8], "spread": [2.1, 1.8, 1.5, 1.3]}, "log10_chance_that_a_colliding_molecule_reacts_before_it_leaves": {"r²SCAN+rVV10": [0.0, 0.0, -0.2, -0.4], "rev-vdW-DF2": [-0.8, -1.5, -1.9, -2.2], "optB88-vdW": [-0.7, -1.4, -1.9, -2.2], "spread": [0.8, 1.5, 1.7, 1.8]}, "log10_rate_per_site_per_second_if_it_were_the_only_reaction": {"r²SCAN+rVV10": [4.4, 4.3, 4.1, 3.8], "rev-vdW-DF2": [3.6, 2.8, 2.3, 2.0], "optB88-vdW": [3.6, 2.9, 2.4, 2.0], "spread": [0.8, 1.5, 1.8, 1.8]}}, {"equation": "CF₃C₂H₄SH → C₃H₄F₃S* + H*, by C–H scission", "note": "By r²SCAN+rVV10 at 150 °C its H could return within a second, so its rate holds only if that H is carried off.", "vibrations": "calculated and estimated", "over_its_transition_state_from_the_bound_molecule": {"log10_prefactor_per_second_at_250_C": 13.0, "log10_rate_constant_per_second": {"r²SCAN+rVV10": [-2.0, 0.8, 2.8, 4.2], "rev-vdW-DF2": [-3.5, -0.4, 1.8, 3.3], "optB88-vdW": [-4.5, -1.2, 1.1, 2.7], "spread": [2.5, 2.0, 1.7, 1.5]}}, "log10_rate_per_site_per_second_if_it_were_the_only_reaction": {"r²SCAN+rVV10": [-4.7, -3.9, -3.3, -2.9], "rev-vdW-DF2": [-8.9, -7.3, -6.2, -5.3], "optB88-vdW": [-8.9, -7.3, -6.2, -5.3], "spread": [4.2, 3.4, 2.9, 2.4]}}]}, "run_times": ["placing of the adsorbate's starts, by geometry alone: 3 s on 4 vCPUs (AMD EPYC).", "relaxations with a learned potential, and not DFT, 2 runs (76 atoms): 1 to 26 s each on one shared H100.", "anneals by molecular dynamics, and relaxations with a learned potential, and not DFT, 3 runs (76 atoms): 34 to 95 s each on one shared H100.", "search for poses with the learned potential PET-MAD-S 1.6.0 and D3 (76 atoms): 670 s on 16 vCPUs (Intel Xeon).", "r²SCAN+rVV10 relaxation, with the learned potential PET-MAD choosing the steps, 9 runs (64 to 76 atoms): 88 to 1,437 s each on 16 vCPUs (AMD EPYC, Intel Xeon).", "r²SCAN+rVV10 single point, with a search for lower electronic states, 10 runs (64 to 76 atoms): 727 to 3,745 s each on 16 vCPUs (AMD EPYC, Intel Xeon).", "r²SCAN+rVV10 relaxation of a molecule in the DFT code, with the learned potential PET-MAD choosing the steps (12 atoms): 29 s on 8 vCPUs (AMD EPYC).", "r²SCAN+rVV10 single point of a molecule in the DFT code, with a search for lower electronic states (12 atoms): 38 s on 8 vCPUs (AMD EPYC).", "search for the step's paths with the learned potential PET-MAD and D3(BJ), 3 runs (76 atoms): 822 to 2,303 s each on 16 vCPUs (AMD EPYC, Intel Xeon).", "r²SCAN+rVV10 search for saddles and their ends in the DFT code, with the learned potential PET-MAD choosing the steps, 2 runs (76 atoms): 2,486 to 4,479 s each on 32 vCPUs (AMD EPYC, Intel Xeon).", "rev-vdW-DF2 single point, with a search for lower electronic states, 4 runs (64 to 76 atoms): 449 to 1,409 s each on 16 vCPUs (AMD EPYC, Intel Xeon).", "optB88-vdW single point, with a search for lower electronic states, 4 runs (64 to 76 atoms): 324 to 1,162 s each on 16 vCPUs (AMD EPYC, Intel Xeon).", "RPBE single point, with a search for lower electronic states, 4 runs (64 to 76 atoms): 319 to 480 s each on 16 vCPUs (AMD EPYC, Intel Xeon).", "rev-vdW-DF2 single point of a molecule in the DFT code, with a search for lower electronic states (12 atoms): 25 s on 8 vCPUs (AMD EPYC).", "optB88-vdW single point of a molecule in the DFT code, with a search for lower electronic states (12 atoms): 23 s on 8 vCPUs (AMD EPYC).", "RPBE single point of a molecule in the DFT code, with a search for lower electronic states (12 atoms): 14 s on 8 vCPUs (AMD EPYC).", "rev-vdW-DF2 single points on 3 structures in the DFT code, with a search for lower electronic states, 2 runs (76 atoms): 1,071 to 1,641 s each on 16 vCPUs (AMD EPYC, Intel Xeon).", "optB88-vdW single points on 3 structures in the DFT code, with a search for lower electronic states, 2 runs (76 atoms): 3,166 to 3,338 s each on 16 vCPUs (Intel Xeon).", "RPBE single points on 3 structures in the DFT code, with a search for lower electronic states, 2 runs (76 atoms): 1,039 to 6,403 s each on 16 vCPUs (AMD EPYC, Intel Xeon).", "r²SCAN+rVV10 force constants by finite differences in the DFT code, 3 runs (76 atoms): 4,261 to 19,550 s each on 16 vCPUs (AMD EPYC, Intel Xeon).", "r²SCAN+rVV10 force constants by finite differences in the DFT code (12 atoms): 311 s on 8 vCPUs (AMD EPYC)."]}